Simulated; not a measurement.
{"formula": "Ca5MgAu6", "space_group": "Immm", "property": "Bader charges", "method": {"name": "r²SCAN, with Bader's analysis of the density", "program": "our DFT code", "known_error": "In our tests on over 100 crystals, our DFT code's and VASP's mean charges of an element differed by 0.01 e in the median, and by about 0.3 e at most, in perchlorates, where our DFT code's match a calculation with all the electrons."}, "notes": ["Sites are numbered by element in the order of the structure's list, and are given only where an element's atoms differ by 0.05 e or more.", "A Bader charge is not an oxidation state: in a salt it's usually smaller, and in an alloy it also counts how the atoms share the space.", "Our own script averages the atoms' charges, and gives any maximum of the density on a bond between two like atoms of a non-metal or metalloid to those atoms.", "Electrons between the atoms, as in an electride, count as an atom's unless the density has a maximum there.", "The values leave out spin–orbit coupling."], "structure": {"cell": {"a": 5.086, "b": 7.044, "c": 15.067}, "sites": [["Ca", "2a", 0, 0, 0], ["Ca", "4i", 0, 0, 0.3275], ["Ca", "4j", 0.5, 0, 0.1633], ["Mg", "2d", 0.5, 0, 0.5], ["Au", "4h", 0, 0.2244, 0.5], ["Au", "8l", 0, 0.2664, 0.1579]], "relaxed_in": "r²SCAN", "starting_structure": "a calculated one from the Alexandria database"}, "values": {"mean_charges_e": {"Ca": 1.39, "Mg": 1.57, "Au": -1.42}, "charges_of_unlike_sites_e": {"Au1": -1.38, "Au2": -1.44}, "mean_basin_volumes_Å3": {"Ca": 13.6, "Mg": 6.6, "Au": 32.6}}, "ground_state": {"method": "r²SCAN", "program": "our DFT code", "energy_above_hull_meV_per_atom": 47, "magnetic_order": "none"}, "notes_on_the_results": {"notes": ["The remaining notes are on the crystal's structure and ground state.", "The crystal's relaxation began in space group C2/m with 12 atoms in the primitive cell, and ended within 0.03 Å of the higher symmetry of space group Immm."]}, "run_times": {"this_property": ["Our DFT code, r²SCAN single point with Bader charges (12 atoms, 320 k-points): 18 s on 16 vCPUs (AMD EPYC)."]}}